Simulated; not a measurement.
{"material": "amorphous Sn₇₁Hf₂₉ oxide", "nominal_atomic_percent": {"Hf": 9.67, "O": 66.67, "Sn": 23.67}, "how_its_cells_were_made": "The learned potential PET-MAD-S 1.6 cooled 6 melts of about 102 atoms (starting temperature 3800 to 4500 K) at 86 to 250 K/ps, with its pressure corrected to DFT's, to 45% of their starting temperature, and then to 300 K in a few ps. VASP, in r²SCAN+rVV10 without spin, then relaxed each glass's atoms and volume at 0 K. Springs kept the hot anions from pairing. So fast a quench leaves more disorder than a real glass has, and the composition may really crystallise or unmix.", "cells": 6, "density": {"method": "The volume that VASP's r²SCAN+rVV10 gave after the learned potential's quench.", "known_error": "It was 4% from the measured density (root mean square) in 45 oxide glasses and dense films.", "g_per_cm3": 7.34}, "thermal_conductivity": {"method": "Calculated by the harmonic theory of Allen and Feldman, in r²SCAN+rVV10 without spin, by our plane-wave PAW DFT code. That relaxed each cell's atoms again at its volume, to 0.003 eV/Å, and found its force constants by perturbation theory, at 500 eV and Γ. They were interpolated to 4×4×4 wavevectors, with the long-ranged forces of the Born charges. A mode's diffusivity sums its couplings to the others by the heat flux, and we gave that sum's delta function a Gaussian's standard deviation of 1.1 meV, which is four spacings of the lower half of the modes. The modes have Bose–Einstein statistics, and the structure is frozen at every temperature. Anharmonicity, the long free paths of sound waves, any electrons' heat and a film's interfaces are left out.", "known_error": "It usually reads low, and it failed its check on films. For about 55 bulk oxide glasses at room temperature, it gave a median 0.8 of the measured value, and 0.65 to 1.1 for eight in ten. About a quarter of those were measured as diffusivities, which we multiplied by our own heat capacities. For 19 oxide and nitride films the median was 0.8 too, but that range was 0.5 to 1.6, and it predicted the changes between one laboratory's films no better than assuming none. In–Zn and In–Ga–Zn oxides read 0.45 to 0.75, and no oxide of Hf or Zr could be checked. Other temperatures are nearly unchecked, and the cold values can be much lower still, as Si₃N₄'s was at 100 K.", "numerical_tests": "In tests on three to fourteen oxide cells each, other k-points, a higher cutoff or HSE06 moved the value at 300 K by under 2%. Twice the atoms moved Al₂O₃'s by 2%, and SiO₂'s by −1 ± 8%. VASP's force constants, with our own sum, agreed within 3% in two cells.", "at_300_k_w_per_m_k": 0.81, "its_standard_error_over_the_cells": 0.01, "by_cell_at_300_k_w_per_m_k": {"1": 0.81, "2": 0.815, "3": 0.794, "4": 0.77, "5": 0.827, "6": 0.847}, "thermal_diffusivity_at_300_k_mm2_per_s": 0.329, "by_temperature_w_per_m_k": {"100 K": 0.417, "150 K": 0.566, "200 K": 0.675, "250 K": 0.754, "300 K": 0.81, "400 K": 0.881, "500 K": 0.92, "600 K": 0.944}}, "minimum_thermal_conductivity": {"method": "Cahill and Pohl's formula, for comparison, with the speeds of sound from Voigt's averages of VASP's r²SCAN+rVV10 elastic constants. For those a learned potential proposed how the ions follow a strain.", "known_error": "For about 75 oxides and nitrides, the value at 300 K was a median 1.0 times the measured one, and 0.7 to 1.6 for eight in ten. Such cells' Young's moduli average about a fifth under the measured ones, so the speeds are probably a tenth low.", "longitudinal_and_transverse_speeds_km_per_s": [4.93, 2.53], "at_300_k_w_per_m_k": 0.92, "at_high_temperature_w_per_m_k": 1.0}, "thermodynamics": {"method": "Our harmonic sums over the same r²SCAN+rVV10 modes of our DFT code, at constant volume.", "known_error": "They weren't checked against measurements. They leave out anharmonicity, expansion, the glass transition and the configurational entropy.", "heat_capacity_j_per_g_k": {"100 K": 0.14, "150 K": 0.209, "200 K": 0.264, "250 K": 0.305, "300 K": 0.335, "400 K": 0.374, "500 K": 0.397, "600 K": 0.41}, "vibrational_entropy_at_300_k_j_per_k_and_mole_of_atoms": 19.8, "zero_point_energy_mev_per_atom": 68.6}, "vibrations": {"method": "Our sums over the same harmonic r²SCAN+rVV10 modes and Allen–Feldman diffusivities of our DFT code, with the cells pooled. A participation ratio is 1 where all atoms share a mode's energy equally.", "known_error": "They weren't checked against measurements. In four cells of various glasses, VASP's wavenumbers agreed within about 5 cm⁻¹ (root mean square). So small a cell describes the lowest band poorly, and overstates a localised mode's participation ratio.", "columns": ["per cent of the modes", "their mean diffusivity in mm²/s", "per cent of the conductivity at 300 K", "their mean participation ratio at Γ", "per cent of the infrared intensity at Γ, by the Born charges of every cell"], "by_wavenumber_per_cm": {"0 to 50": [1.6, 0.88, 5.5, 0.13, 0.2], "50 to 100": [7.2, 0.511, 14.7, 0.25, 0.8], "100 to 150": [10.0, 0.422, 16.5, 0.29, 1.7], "150 to 200": [9.4, 0.367, 13.1, 0.36, 3.7], "200 to 250": [9.2, 0.299, 10.1, 0.38, 6.0], "250 to 300": [8.2, 0.258, 7.4, 0.38, 9.1], "300 to 350": [6.2, 0.247, 5.1, 0.34, 11.6], "350 to 400": [5.9, 0.245, 4.5, 0.3, 9.8], "400 to 450": [6.1, 0.259, 4.5, 0.28, 11.2], "450 to 500": [6.6, 0.268, 4.7, 0.29, 12.7], "500 to 550": [6.0, 0.278, 4.1, 0.28, 9.3], "550 to 600": [5.4, 0.26, 3.1, 0.24, 6.9], "600 to 650": [4.9, 0.273, 2.7, 0.24, 6.4], "650 to 700": [4.4, 0.266, 2.1, 0.22, 3.9], "700 to 750": [4.3, 0.198, 1.4, 0.18, 3.2], "750 to 800": [2.9, 0.104, 0.4, 0.08, 1.7], "800 to 850": [1.3, 0.046, 0.1, 0.05, 0.9], "850 to 900": [0.4, 0.029, 0.0, 0.02, 0.7], "900 to 950": [0.1, 0.042, 0.0, 0.01, 0.3]}}, "dielectric_response": {"method": "Perturbation theory in r²SCAN+rVV10 by our DFT code, on a shifted 2×2×2 mesh, with the ions' part from the harmonic modes at Γ. One soft mode can dominate that part in a cell, so these are medians over every cell.", "known_error": "These weren't themselves checked against measurements. In 356 oxide cells both constants were a median 2% above those of a method in VASP, whose static constant erred by about 25% against measured oxides. That one was 1.6 to 1.8 times too high for five of nine films with much La or Zr, and only 0.4 to 0.6 of the four highest measured constants, those of Nb₂O₅, SrTa₂O₆, LaLuO₃ and a bismuth borate.", "electronic_dielectric_constant": 4.24, "static_dielectric_constant": 16.3, "mean_born_charges_e": {"Hf": 4.93, "O": -2.2, "Sn": 4.17}}, "notes_on_the_results": {"remarks": ["1 of the 6 melts showed Bragg peaks at first, and ended amorphous only when cooled again, faster."]}, "run_times": ["r²SCAN+rVV10 relaxation, perturbation theory with a field and Allen–Feldman sums in our DFT code, 6 runs (99 to 102 atoms): 611 to 771 s each on 16 vCPUs (AMD EPYC)."]}